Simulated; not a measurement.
{"formula": "Ba3ZnIn2", "space_group": "Cmmm", "property": "plasma frequency and Fermi velocity", "method": {"name": "r²SCAN", "program": "The DFT code and BoltzTraP2 26.3.1", "known_error": "In our tests on 28 metals, its plasma frequencies missed the measured ones by 13% in the median and were mostly too high, most of all in the magnets Fe and FeSn, at 1.7 and 2.6 times the measured."}, "notes": ["BoltzTraP2 interpolated the bands from 432 irreducible k-points. The sums over the Fermi surface are at 300 K, without spin–orbit coupling. The plasma frequency is Drude's, unscreened. All electrons are taken to have one mean free path λ, which isn't calculated. Correlations that make electrons heavier are left out."], "values": {"plasma_frequency_eV": 3.82, "rms_fermi_velocity_1e5_m_per_s": 5.18, "resistivity_times_mean_free_path_1e-16_ohm_m2": 19.3, "lowest_plasma_frequency_eV": 3.54, "highest_plasma_frequency_eV": 4.16, "resistivity_times_mean_free_path_along_best_axis_1e-16_ohm_m2": 16.2, "resistivity_times_mean_free_path_along_worst_axis_1e-16_ohm_m2": 25.2}, "structure": {"cell": {"a": 5.942, "b": 17.859, "c": 4.193}, "sites": [["Ba", "2a", 0, 0, 0], ["Ba", "4i", 0, 0.3409, 0], ["Zn", "2c", 0.5, 0, 0.5], ["In", "4j", 0, 0.1752, 0.5]], "relaxed_in": "r²SCAN", "starting_structure": "a calculated one from the Alexandria database"}, "ground_state": {"method": "r²SCAN", "program": "dft", "energy_above_hull_meV_per_atom": 59, "magnetic_order": "none"}, "notes_on_the_results": {"notes": ["The plasma frequency is 4.16 eV along c, 3.74 along a and 3.54 along b, with a root mean square of 3.82. On their own k-mesh, these sums have 0.77 states per eV and atom at the Fermi level.", "The resistivity times λ is 16.2 × 10⁻¹⁶ Ω m² along c, 18.7 along a and 25.2 along b, with a harmonic mean of 19.3."]}, "run_times": {"this_property": ["r²SCAN single point with band energies (6 atoms, 240 k-points, bands at 68 k-points): 21 s on 4 vCPUs (AMD EPYC).", "r²SCAN single point with band energies, 4 runs (6 atoms, 240 k-points): from 8 s (bands at 161 k-points) to 12 s (bands at 320 k-points) on 16 vCPUs (AMD EPYC), summing to 42 s.", "BoltzTraP2, band interpolation and Boltzmann transport, 3 runs (6 atoms, 7 bands): from 6 s (68 irreducible k-points) to 8 s (432 irreducible k-points) on 4 vCPUs, summing to 20 s.", "Together these used 14 vCPU-minutes."]}}